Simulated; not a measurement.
{"formula": "Sr2TiTaO6", "space_group": "P4/mmm", "property": "magnetic moments under pressure", "method": {"name": "r²SCAN+U (U = 1.4 eV on Ti), from cells of slightly less and more volume with the shape and atoms relaxed, at 0 K", "program": "dft", "known_error": "In our tests of r²SCAN on three strongly magnetic metals, the net moment's fall with pressure was within 12% of the measured one in two of them, but three times too small in YFe₂, and in 29 crystals whose d ln m/d ln V was 1 or more, another meta-GGA found no magnetic order in half, and typically differed by a factor of two in the rest."}, "notes": ["The values leave out spin–orbit coupling.", "The remaining notes are on the crystal's structure and ground state.", "r²SCAN+U can choose the wrong magnetic order, or give one to a crystal that really has none.", "A U can give moments to a compound with one d electron that really has none, as it does the metal SrVO₃, and VO₂, whose ions really pair."], "caution": "Some of these results are doubtful; see the notes after them.", "structure": {"cell": {"a": 3.979, "c": 8.007}, "sites": [["Sr", "2g", 0, 0, 0.2301], ["Ti", "1c", 0.5, 0.5, 0], ["Ta", "1d", 0.5, 0.5, 0.5], ["O", "2e", 0, 0.5, 0.5], ["O", "2f", 0, 0.5, 0], ["O", "2h", 0.5, 0.5, 0.254]], "relaxed_in": "r²SCAN+U (U = 1.4 eV on Ti)", "starting_structure": "a calculated one from the Alexandria database"}, "values": {"log_moment_slope_with_log_volume": null, "hydrostatic_bulk_modulus_GPa": 175}, "ground_state": {"method": "r²SCAN+U", "program": "dft", "energy_above_hull_meV_per_atom": 26, "magnetic_order": "antiferromagnetic"}, "notes_on_the_results": {"notes": ["With 2% less and more volume (steps of 0.02 in ln V), and the shape and atoms relaxed, in the same magnetic order, the pressure changes by +3.64 and −3.36 GPa, which is a bulk modulus of 175 GPa. Each 1% of volume changes a by 0.30% and c by 0.41%.", "Its elastic constants didn't settle whether the structure is mechanically stable, and these results are for it with its symmetry kept.", "The remaining notes are on the crystal's structure and ground state.", "The crystal lies 26 meV per atom above another structure of this formula, one from Alexandria in space group P-1.", "The crystal comes out as a metal with its U, which suits insulators: a U favours moments, and an order of charges or orbitals that would open a gap can be missed."]}, "run_times": {"this_property": ["r²SCAN+U relaxation in a fixed cell, 5 runs (20 atoms, 324 k-points, spin-polarised): from 15 s (1 step) to 1.7 min (4 steps) on 16 vCPUs, summing to 3.7 min."]}}